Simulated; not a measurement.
{"material": "amorphous As₂₂Se₇₈", "nominal_atomic_percent": {"As": 22.0, "Se": 78.0}, "how_its_cells_were_made": "A learned potential (a NEP) cooled 6 melts of about 100 atoms (starting temperature 1200 K) at 0.7 K/ps, under 0.3 GPa, and another, PET-MAD, annealed them. VASP, in r²SCAN+rVV10 without spin, then relaxed each glass's atoms and volume at 0 K. The melts were cooled under a load, which was chosen to bring six trial glasses near their measured densities. So fast a quench leaves more disorder than a real glass has, and the composition may really crystallise or unmix.", "cell": "Number 5 of 6. One cell's values scatter about the glass's.", "atoms_in_the_cell": {"As": 22, "Se": 78}, "structure": {"method": "A learned potential's quench, last relaxed in r²SCAN+rVV10 by our DFT code.", "cubic_cell_side_angstrom": 14.458, "positions_angstrom": {"As": [[0.6, 8.29, 4.81], [12.2, 7.93, 11.34], [12.49, 13.14, 7.88], [2.91, 7.94, 13.23], [13.85, 2.53, 7.43], [7.47, 8.74, 13.19], [9.25, 7.75, 9.45], [8.04, 13.31, 14.0], [13.28, 1.37, 11.3], [3.57, 1.25, 0.43], [1.83, 2.55, 10.23], [11.7, 10.59, 1.85], [5.98, 10.75, 0.79], [0.12, 8.93, 0.7], [8.87, 2.24, 13.35], [13.01, 2.0, 0.45], [10.08, 14.02, 11.34], [9.26, 7.99, 2.76], [9.68, 1.21, 5.77], [12.64, 12.39, 4.64], [10.24, 3.43, 8.72], [3.96, 0.04, 9.18]], "Se": [[7.14, 10.36, 4.26], [9.66, 9.03, 7.43], [1.48, 3.81, 1.64], [2.63, 11.17, 12.09], [1.41, 6.65, 6.45], [11.61, 1.62, 4.32], [0.21, 1.35, 13.28], [7.72, 1.49, 4.34], [13.68, 10.27, 13.29], [8.61, 3.96, 0.63], [4.37, 9.68, 9.52], [0.15, 1.93, 2.26], [8.94, 6.5, 4.59], [14.15, 13.46, 6.17], [2.49, 9.37, 0.71], [8.36, 2.36, 9.75], [12.91, 4.34, 6.1], [0.69, 12.06, 12.95], [4.92, 9.87, 3.62], [8.15, 11.27, 9.85], [7.69, 10.26, 7.79], [13.05, 9.02, 5.97], [5.99, 10.65, 12.83], [2.58, 11.12, 9.65], [11.87, 14.07, 3.12], [7.97, 13.91, 3.2], [9.54, 3.53, 6.4], [0.2, 4.0, 9.15], [2.49, 12.82, 2.5], [5.32, 3.93, 1.82], [0.79, 6.77, 12.86], [6.28, 14.14, 8.52], [10.82, 2.89, 12.22], [6.36, 8.38, 0.86], [5.81, 4.72, 5.37], [6.31, 7.16, 11.83], [3.33, 4.59, 12.61], [6.61, 6.88, 4.91], [7.34, 12.53, 5.1], [9.56, 0.5, 0.48], [6.24, 5.08, 9.09], [11.16, 6.82, 1.91], [7.08, 1.72, 7.81], [9.53, 13.09, 9.12], [11.41, 8.61, 0.41], [8.2, 5.68, 11.77], [14.12, 8.84, 8.1], [9.26, 5.85, 13.85], [9.57, 12.06, 12.63], [13.57, 10.75, 9.33], [4.42, 6.21, 8.07], [12.41, 13.58, 11.54], [0.69, 0.45, 9.93], [3.49, 6.0, 0.07], [3.66, 13.32, 0.52], [4.45, 1.19, 12.61], [4.01, 9.19, 5.71], [14.13, 5.28, 1.79], [5.57, 1.61, 1.71], [12.89, 4.41, 14.42], [10.89, 12.39, 6.34], [3.43, 7.47, 9.77], [3.68, 2.36, 8.64], [8.28, 11.58, 1.2], [5.35, 3.35, 12.52], [0.03, 7.49, 10.74], [2.83, 13.54, 7.28], [1.91, 10.16, 5.62], [4.2, 13.06, 4.11], [11.58, 10.15, 10.47], [0.59, 4.81, 5.25], [11.8, 1.52, 8.38], [3.55, 0.41, 5.45], [11.38, 6.63, 9.49], [4.11, 4.38, 3.78], [14.06, 10.46, 2.51], [8.15, 6.05, 8.1], [10.63, 9.78, 3.82]]}}, "density": {"method": "The volume that VASP's r²SCAN+rVV10 gave after the learned potential's quench.", "known_error": "It was about 4% under the measured density in 32 chalcogenide glasses and films.", "g_per_cm3": 4.29}, "thermal_conductivity": {"method": "Calculated by the harmonic theory of Allen and Feldman, in r²SCAN+rVV10 without spin, by our plane-wave PAW DFT code. That relaxed the cell's atoms again at its volume, to 0.003 eV/Å, and found its force constants by perturbation theory, at 300 eV and Γ. They were interpolated to 4×4×4 wavevectors, with the long-ranged forces of the Born charges. A mode's diffusivity sums its couplings to the others by the heat flux, and we gave that sum's delta function a Gaussian's standard deviation of 0.36 meV, which is four spacings of the lower half of the modes. The modes have Bose–Einstein statistics, and the structure is frozen at every temperature. Anharmonicity, the long free paths of sound waves, any electrons' heat and a film's interfaces are left out.", "known_error": "It usually reads low, and it failed its check on changes. For about 35 chalcogenide glasses and films at room temperature, it gave a median of about 0.75 of the measured value, and 0.6 to 1.15 for eight in ten. Most bulk selenides read about 0.7, as did Ge₂Sb₂Te₅, the best-measured film, while one laboratory's films and two Te-rich glasses mostly read high. It followed the changes among bulk Ge–Ga–Se glasses, but among like tellurides it did worse than assuming none. Other temperatures are unchecked, and many such glasses soften or crystallise below 600 K.", "at_300_k_w_per_m_k": 0.139, "along_x_y_and_z_at_300_k_w_per_m_k": [0.149, 0.125, 0.142], "by_temperature_w_per_m_k": {"100 K": 0.126, "150 K": 0.133, "200 K": 0.136, "250 K": 0.138, "300 K": 0.139, "400 K": 0.14, "500 K": 0.14, "600 K": 0.14}}, "dielectric_response": {"method": "Perturbation theory in r²SCAN+rVV10 by our DFT code, on one shifted k-point, with the ions' part from the harmonic modes at Γ. One soft mode can dominate that part in a cell.", "known_error": "These weren't checked against measurements, and defect levels in a quenched cell's gap can inflate them. In 99 chalcogenide cells the electronic constant was a median 6% above that of a method in VASP, and the static one 9%.", "electronic_dielectric_constant": 7.94, "static_dielectric_constant": 10.8, "mean_born_charges_e": {"As": 1.76, "Se": -0.5}}, "run_times": ["r²SCAN+rVV10 relaxation, perturbation theory with a field and Allen–Feldman sums in our DFT code (100 atoms): 1,267 s on 16 vCPUs (AMD EPYC)."]}